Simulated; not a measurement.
{"formula": "Cu2ZnSiS4", "space_group": "I-42m", "property": "elastic stiffness", "method": {"name": "r²SCAN, from the stresses under strains of about 1% with the atoms relaxed, at 0 K", "program": "dft", "known_error": "In our tests of r²SCAN on semiconductors and insulators without moments, the bulk modulus was typically 6% from the measured one (167 crystals), and the shear modulus 4%, mostly too high (57)."}, "notes": ["The constants are the independent ones, in Voigt's notation, with x along a and y in the plane of a and b.", "The first three moduli are a polycrystal's, as Hill's means of Reuss's and Voigt's bounds, and they give the sound speeds and the Debye temperature. The hydrostatic bulk modulus is a single crystal's, in the limit of zero pressure. The minimum conductivity is Cahill's estimate of what vibrations alone would carry in the same solid fully disordered, at high temperature, and isn't the crystal's.", "An elastically stable crystal can still have unstable vibrations.", "The remaining notes are on the crystal's structure and ground state.", "r²SCAN puts Cu's and Ag's filled d levels too high, so such a compound's gap is typically 0.6 to 1.1 eV too narrow, and can close."], "structure": {"cell": {"a": 5.225, "c": 10.486}, "sites": [["Cu", "4d", 0, 0.5, 0.25], ["Zn", "2a", 0, 0, 0], ["Si", "2b", 0, 0, 0.5], ["S", "8i", 0.2333, 0.2333, 0.3772]], "relaxed_in": "r²SCAN", "starting_structure": "a calculated one from the Alexandria database"}, "values": {"bulk_modulus_GPa": 88.3, "shear_modulus_GPa": 38.5, "young_modulus_GPa": 101, "poisson_ratio": 0.31, "elastically_stable": true, "elastic_constants_GPa": {"C11": 122, "C12": 73.3, "C13": 71.4, "C33": 119, "C44": 52.4, "C66": 52.2}, "density_g_per_cm3": 4.05, "hydrostatic_bulk_modulus_GPa": 88.3, "bulk_modulus_bounds_GPa": [88.3, 88.3], "shear_modulus_bounds_GPa": [35.9, 41.2], "universal_anisotropy_index": 0.73, "bulk_over_shear_modulus": 2.29, "young_moduli_along_x_y_z_GPa": [67.4, 67.4, 66.4], "linear_compressibilities_along_x_y_z_per_TPa": [3.64, 3.64, 4.05], "longitudinal_sound_speed_km_per_s": 5.88, "transverse_sound_speed_km_per_s": 3.09, "mean_sound_speed_km_per_s": 3.45, "debye_temperature_K": 393, "minimum_lattice_thermal_conductivity_W_per_m_K": 0.98}, "measured": ["Measured on Cu2ZnSiS4 (α, orthorhombic): density 3.94 g/cm³ (experimental density).", "Measured on Cu2ZnSiS4 (β, orthorhombic): density 3.981 g/cm³ (180 K, X-ray density).", "Measured on Cu2ZnSiS4 (orthorhombic wurtz-stannite, Pmn21): density 3.97 g/cm³ (calculated from X-ray cell)."], "ground_state": {"method": "r²SCAN", "program": "dft", "energy_above_hull_meV_per_atom": 0, "magnetic_order": "none"}, "run_times": {"this_property": ["r²SCAN relaxation in a fixed cell for the elastic constants, 2 runs (8 atoms, 147 k-points, 5 steps): 12 to 13 s each on 16 vCPUs (AMD EPYC).", "r²SCAN relaxation in a fixed cell for the elastic constants, 2 runs (8 atoms, 147 k-points, 6 steps): 29 to 31 s each on 4 vCPUs (AMD EPYC).", "Together these used 11 vCPU-minutes."]}}